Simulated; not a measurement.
{"formula": "LiI", "space_group": "Fm-3m", "property": "a first look at the mean thermal expansion and, from orthorhombic up, each axis's", "method": {"name": "quasi-harmonic phonons in a learned potential, starting from the crystal as relaxed in r²SCAN+rVV10", "program": "the learned potential PET-OMAD", "settings": {"potential": "PET-OMAD"}, "run_in": "PET-OMAD", "by_quantity": ["bulk modulus: PET-OMAD, Reuss's bound at 300 K, on a structure that the potential relaxed and DFT didn't", "Grüneisen parameter, linear thermal expansion: PET-OMAD, quasi-harmonic to first order, on a structure that the potential relaxed and DFT didn't, at 300 K", "heat capacity: PET-OMAD, quasi-harmonic to first order, at constant pressure, on a structure that the potential relaxed and DFT didn't, at 300 K"], "in_general": "The potential, not DFT, relaxes the crystal, whose phonons are calculated with it pulled and pushed. Grüneisen's relation gives the expansion, at the volume of 0 K. A potential's phonons can change erratically with strain. Which axis expands most is often wrong. The potential gives the forces and stresses. Our own scripts relax the crystal and take its compliance and force constants by finite differences, phonopy interpolates those, and the scripts sum over the modes.", "caveats": ["This first-order formula was chosen here over the full quasi-harmonic one because it matched measured expansions better, and this crystal may have been among those compared."]}, "values": {"mean_linear_thermal_expansion_at_300_K_by_a_learned_potential_in_10⁻⁶/K": 49.4, "mean_linear_thermal_expansion_from_300_to_1000_K_by_a_learned_potential_in_10⁻⁶/K": null, "mean_Grüneisen_parameter_at_300_K_by_a_learned_potential": 1.99, "thermal_pressure_coefficient_at_300_K_by_a_learned_potential_in_MPa/K": 3.04, "Reuss_bulk_modulus_at_300_K_by_a_learned_potential_in_GPa": "17.2 (and 22.0 at 0 K without vibrations)", "heat_capacity_at_constant_pressure_at_300_K_by_a_learned_potential_in_J/(K·mol_of_atoms)": 26.1, "thermal_expansion_along_a_at_300_K_by_a_learned_potential_in_10⁻⁶/K": 49.4, "thermal_expansion_along_b_at_300_K_by_a_learned_potential_in_10⁻⁶/K": 49.4, "thermal_expansion_along_c_at_300_K_by_a_learned_potential_in_10⁻⁶/K": 49.4}, "structure": {"cell": {"a": 5.964}, "sites": [["Li", "4a", 0, 0, 0], ["I", "4b", 0.5, 0.5, 0.5]], "relaxed_in": "r²SCAN+rVV10", "starting_structure": "a measured one from the Crystallography Open Database"}, "notes_on_the_results": {"notes": ["Thermal expansion, quasi-harmonic to first order, in the learned potential PET-OMAD, which learned PBEsol. The potential itself relaxed the crystal, to 25.61 Å³ per atom, and every value here is for that structure, which DFT didn't relax. The phonons are on a dense mesh, with the crystal pulled and pushed a little. It leaves out electrons, spins, defects, melting and other changes of phase, and any anharmonicity beyond the modes' shift with strain.", "At 300 K the mean linear coefficient is 49.4 × 10⁻⁶/K. The mean coefficient is 37.2 at 100 K, 46.9 at 200 K and 50.3 at 400 K. By 500 K its mean length has changed by over 1.7%, beyond which this first-order theory isn't trusted. At face value, and if the crystal stays solid, it gives an average of 50.8 from 300 to 1000 K, which isn't counted as a result. The modes and the stiffness are kept as at 0 K, so a real crystal's coefficient usually rises further when hot.", "At 300 K the coefficient is the mean Grüneisen parameter, 1.99, times the heat capacity, 1.53 J/(K cm³), over three times the bulk modulus, 20.5 GPa by Reuss's bound, all at the volume that zero-point motion gives at 0 K. The first two multiply to the thermal pressure coefficient, by which the pressure rises at fixed volume: 3.04 MPa/K.", "The lower half of the modes, at 59 cm⁻¹ on average and with 98% of their kinetic energy on I, have a Grüneisen parameter of 1.53, and add 19.7 × 10⁻⁶/K to the mean coefficient. For the upper half (195 cm⁻¹, 98% on Li) those are 2.47 and 29.7.", "Zero-point motion changes the static crystal's volume by +1.46%, and warming to 300 K by a further +3.39%. That takes the bulk modulus from the static crystal's 22.0 GPa to 17.2. The heat capacity at 300 K is 24.0 J/(K·mol of atoms) at constant volume, and 26.1 at constant pressure."]}, "run_times": {"this_calculation": ["The learned potential PET-OMAD, relaxation (2 atoms): 8 s on 4 vCPUs (AMD EPYC).", "The learned potential PET-OMAD, relaxation, and quasi-harmonic phonons in supercells (2-atom unit cell): 22 s on 4 vCPUs (AMD EPYC).", "Together these used 2.0 vCPU-minutes."]}}